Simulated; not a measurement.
{"formula": "Ag6CuF12", "space_group": "P-1", "property": "altermagnetism and spin splitting", "method": {"name": "r²SCAN+U (U = 3 eV on Cu)", "program": "dft", "known_error": "Its classing of a given order agreed with a second analysis for all 137 antiferromagnets in our tests, so it is as sure as the calculated order and structure."}, "notes": ["These values belong to the calculated collinear order, which may well not be the real one, and another order would have others.", "The remaining notes are on the crystal's structure and ground state.", "r²SCAN+U can choose the wrong magnetic order, or give one to a crystal that really has none.", "Where Cu is beyond divalent, the gap and the moments can be false: r²SCAN with a U gave both to LaCuO₃, whose films are paramagnetic metals (Wang et al., arXiv:2504.07369, 2025).", "With a U, an order of the d orbitals can distort a crystal far more than it really does."], "caution": "The crystal's structure or ground state is in some doubt; see the notes after the results.", "values": {"is_altermagnet": false, "largest_spin_moment_within_a_sphere_μB": 0.82}, "structure": {"cell": {"a": 6.514, "b": 6.532, "c": 6.708, "alpha": 100.66, "beta": 101.64, "gamma": 98.54}, "sites": [["Ag", "2i", 0.1436, 0.2971, 0.6018], ["Ag", "2i", 0.2844, 0.595, 0.1379], ["Ag", "2i", 0.3944, 0.8641, 0.7069], ["Cu", "1a", 0, 0, 0], ["F", "2i", 0.0225, 0.9157, 0.6788], ["F", "2i", 0.0765, 0.2916, 0.9767], ["F", "2i", 0.1605, 0.6067, 0.4118], ["F", "2i", 0.2908, 0.972, 0.0717], ["F", "2i", 0.3545, 0.5725, 0.8346], ["F", "2i", 0.4348, 0.1839, 0.6171]], "relaxed_in": "r²SCAN+U (U = 3 eV on Cu)", "starting_structure": "a calculated one from the Alexandria database"}, "ground_state": {"method": "r²SCAN+U", "program": "dft", "energy_above_hull_meV_per_atom": 21, "magnetic_order": "antiferromagnetic", "kind_of_order_is_decided_in_this_method": false}, "notes_on_the_results": {"notes": ["In the calculated order, spins are opposed in half of the Ag1–Ag3 pairs at 3.58 Å and in none of the Ag2–Cu pairs at 3.60 Å. An element's sites are numbered as they come in the structure. The real crystal's pattern can be another.", "It isn't an altermagnet, since a translation takes one spin's atoms to the other's, which makes the two spins' bands the same at every k-point. None of the orders that were searched is one.", "The remaining notes are on the crystal's structure and ground state.", "The crystal's relaxation began in space group R-3 with 19 atoms in the primitive cell, and didn't keep that symmetry.", "The magnetic order is undecided, since the lowest states are too close to rank with confidence.", "Against the structure on which the magnetic orders were first compared, the lowest one's relaxation strains the crystal by up to 3.0% and shifts atoms by up to 0.21 Å.", "The crystal has moments on Ag, which has no U, and in our tests on such compounds so narrow a gap in r²SCAN+U was typically a seventh of HSE06's."]}}